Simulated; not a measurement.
{"formula": "Ba2SrS3", "space_group": "Immm", "property": "effective masses", "method": {"name": "r²SCAN+rVV10 without spin–orbit coupling or phonons, as the bare bands' conductivity masses, averaged over each edge's carriers at 300 K", "program": "The DFT code and BoltzTraP2 26.3.1", "known_error": "In our tests against HSE06 with spin–orbit coupling, r²SCAN's mean masses were 8% off for the electrons of 12 semiconductors and 13% off for the holes of nine, which were mostly too light."}, "notes": ["A carrier's mass is the harmonic mean over directions.", "The distance to the next band is the least at one k-point, among the states within 0.1 eV of the edge.", "Coordinates of k are in the reciprocal axes of the conventional cell.", "The remaining notes are on the crystal's structure and ground state.", "The gap in r²SCAN+rVV10 is typically 20 to 30% too narrow, by our tests."], "caution": "The crystal's structure or ground state is in some doubt; see the notes after the results.", "values": {"electron_mass_mₑ": 0.44, "electron_masses_by_direction_mₑ": {"along a": 0.41, "along c": 0.43, "along b": 0.5}, "electron_density_of_states_mass_mₑ": 0.88, "effective_density_of_conduction_states_at_300_K_per_cm3": 2.1e+19, "conduction_bottom_at": "zone-boundary point k = (0, 0, 1)", "distance_to_the_next_conduction_band_eV": 0.63, "hole_mass_mₑ": 0.92, "hole_masses_by_direction_mₑ": {"along b": 0.7, "along a": 1.0, "along c": 1.1}, "hole_density_of_states_mass_mₑ": 2.3, "effective_density_of_valence_states_at_300_K_per_cm3": 8.9e+19, "valence_top_at": "Γ", "distance_to_the_next_valence_band_eV": 0.0}, "structure": {"cell": {"a": 4.422, "b": 6.285, "c": 13.319}, "sites": [["Ba", "4i", 0, 0, 0.3328], ["Sr", "2a", 0, 0, 0], ["S", "2d", 0.5, 0, 0.5], ["S", "4j", 0.5, 0, 0.1579]], "relaxed_in": "r²SCAN+rVV10", "starting_structure": "a calculated one from the Alexandria database"}, "ground_state": {"method": "r²SCAN+rVV10", "program": "dft", "energy_above_hull_meV_per_atom": 17, "magnetic_order": "none"}, "notes_on_the_results": {"notes": ["The remaining notes are on the crystal's structure and ground state.", "Another structure of this formula, one from OQMD in space group P-3m1, lies 5 meV per atom below the crystal."]}, "run_times": {"this_property": ["r²SCAN+rVV10 single point with band energies (6 atoms, 48 k-points, bands at 65 k-points): 9 s on 4 vCPUs (AMD EPYC).", "r²SCAN+rVV10 single point with band energies, 5 runs (6 atoms, 48 k-points): from 9 s (bands at 278 k-points) to 12 s (bands at 320 k-points) on 16 vCPUs (AMD EPYC), summing to 50 s.", "BoltzTraP2, band interpolation and Boltzmann transport (6 atoms, 6 bands, 817 irreducible k-points): 35 s on 4 vCPUs (AMD EPYC).", "Together these used 16 vCPU-minutes."]}}